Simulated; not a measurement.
{"material": "amorphous Ba₃₈Hf₃₈Zr₂₄ oxide", "family": "amorphous high-κ oxides", "design": {"base": "Hf", "second": "Zr", "second_percent": 24, "third": "Ba", "third_percent": 38, "fourth": null, "fourth_percent": 0, "nitrogen": 0}, "nominal_atomic_percent": {"Ba": 14.5, "Hf": 14.5, "O": 61.83, "Zr": 9.16}, "method": "The learned potential PET-MAD-S 1.6 cooled 6 melts of about 99 atoms (starting temperature 4400 to 4500 K) at 98 to 99 K/ps, with its pressure corrected to DFT's, to 45% of their starting temperature, and then to 300 K in a few ps. r²SCAN+rVV10 then relaxed each glass's atoms and volume at 0 K. Springs kept the hot anions from pairing. So fast a quench leaves more disorder than a real glass has, and the composition may really crystallise or unmix. VASP then calculated the cells in r²SCAN+rVV10 at one k-point, without spin. A cell counts as relaxed if no force is over 0.15 eV/Å. A learned potential proposes how the ions follow a strain or a field, and directions in which it slides are pinned. That can leave one cell's modulus a fifth too high. The moduli are Voigt's averages, an upper bound. Neighbours are counted within 1.32 times the cation's usual distance to its three nearest anions, and their means are over the cations. The mean bond length averages each kind of bond's median. The formation energy is from the elements' crystals and molecules, whose runs had their own cutoff and k-meshes, with no correction. The electrons' responses are plain r²SCAN's. The spectrum is of independent electrons on a finer mesh, with the empty bands raised by HSE06's shift. Tauc's line is fitted where α is 30,000 to 200,000 per cm, and no gap is given where it ends well below the cells' lowest transitions. The index is at 633 nm, from ε∞ in a finite field, with that spectrum's dispersion.", "check_against_measurements": {"summary": "Against measurements on dense films and bulk glasses of oxides and oxynitrides, this method's mean error, and its root-mean-square error in a change, were: density 1% low and 5% (45 cases); Young's modulus 18% low and 21% (29 cases); index 1% high and 3% (34 cases); dielectric constant κ 3% low and 37% (76 cases); Tauc gap 13% low and 23% (31 cases, and 1 with no value). Over amorphous materials of all sorts, they were 1% high and 2% for 50 bond lengths, and 1% high and 13% for 53 coordination numbers. No formation energy or thermal conductivity was compared.", "properties": {"density": {"bar": "met", "least_change_taken_as_resolved": "12%"}, "Young's modulus": {"bar": "missed, with an error in a change of 21% (23% among films), against a bar of 11% and 64% for predicting no change", "least_change_taken_as_resolved": "26%"}, "refractive index": {"bar": "missed, with an error in a change of 4.1% among films, against a bar of 3.5% and 19% for predicting no change", "least_change_taken_as_resolved": "7%"}, "dielectric constant κ": {"bar": "missed, with an error in a change of 37% (45% among films), against a bar of 15% and 90% for predicting no change", "least_change_taken_as_resolved": "57%"}, "Tauc gap": {"bar": "missed, with an error in a change of 23%, against a bar of 9% and 39% for predicting no change", "least_change_taken_as_resolved": "26%"}, "mean bond length": {"bar": "missed, with an error in a change of 2.7% among films, against a bar of 2% and 22% for predicting no change", "least_change_taken_as_resolved": "4%"}, "mean coordination number": {"bar": "missed, with an error in a change of 13% (15% among films), against a bar of 10% and 69% for predicting no change", "least_change_taken_as_resolved": "17%"}}}, "density_g_per_cm3": {"mean": 6.602, "standard_error": 0.025, "cells": 6}, "youngs_modulus_gpa": {"mean": 75.941, "standard_error": 2.626, "cells": 6}, "refractive_index": {"mean": 1.966, "standard_error": 0.006, "cells": 4}, "static_dielectric_constant": {"mean": 17.108, "standard_error": 0.454, "cells": 4}, "tauc_gap_ev": {"mean": 5.264, "standard_error": 0.06, "cells": 4}, "mean_coordination": {"mean": 6.354, "standard_error": 0.049, "cells": 6}, "mean_bond_length_angstrom": {"mean": 2.383, "standard_error": 0.005, "cells": 6}, "formation_energy_ev_per_atom": {"mean": -3.546, "standard_error": 0.003, "cells": 6}, "reuss_lower_bound_on_youngs_modulus_gpa": 65.086, "neighbours": {"Ba": {"O": {"number": 7.279, "median_distance_angstrom": 2.766}}, "Hf": {"O": {"number": 5.849, "median_distance_angstrom": 2.085}}, "O": {"Ba": {"number": 1.71, "median_distance_angstrom": 2.766}, "Hf": {"number": 1.374, "median_distance_angstrom": 2.085}, "Zr": {"number": 0.839, "median_distance_angstrom": 2.088}}, "Zr": {"O": {"number": 5.685, "median_distance_angstrom": 2.088}}}, "spectrum": {"note": "Near and below the gap it includes the defect states that so fast a quench leaves.", "photon_energy_ev": [4.3, 4.8, 5.3, 5.8, 6.3, 6.8, 7.3, 7.8, 8.3], "epsilon_2": [0.0, 0.005, 0.064, 0.363, 1.231, 2.583, 3.745, 4.47, 4.733]}, "notes_on_the_results": {"remarks": ["HSE06's highest filled and lowest empty levels at Γ, which may be a defect's, lie 4.40, 5.15, 4.80, 5.20 eV apart in the cells. It puts the six levels on each side of the gap 1.06 eV further apart, on average, than r²SCAN does.", "Tauc's line is fitted to the cells' mean r²SCAN spectrum of independent electrons, raised by that much, where α is 30,000 to 200,000 cm⁻¹. α first reaches 10,000 cm⁻¹ at 5.40 eV and 100,000 cm⁻¹ at 6.10 eV.", "The cells' own indices are 1.967, 1.953, 1.981, 1.964, and those cells' mean density is 6.629 g/cm³."]}, "run_times": ["melt and quench on the learned potential PET-MAD-S 1.6 (with VASP's single points, to correct its pressure), 6 runs (97 to 102 atoms): 5,033 to 22,334 s each on 4 vCPUs (AMD EPYC, Intel Xeon).", "r²SCAN+rVV10 relaxation in VASP, 6 runs (97 to 102 atoms): 561 to 1,966 s each on 16 vCPUs (AMD EPYC, Intel Xeon).", "r²SCAN response to a field in VASP, 4 runs (97 to 102 atoms): 1,364 to 3,270 s each on 16 vCPUs (AMD EPYC, Intel Xeon).", "r²SCAN+rVV10 force constants in VASP, 4 runs (97 to 102 atoms): 651 to 1,901 s each on 16 vCPUs (AMD EPYC, Intel Xeon).", "r²SCAN+rVV10 elastic constants in VASP, 6 runs (97 to 102 atoms): 1,310 to 1,882 s each on 16 vCPUs (AMD EPYC, Intel Xeon).", "HSE06 levels in VASP, 4 runs (97 to 102 atoms): 340 to 474 s each on 16 vCPUs (AMD EPYC, Intel Xeon).", "r²SCAN optical spectrum in VASP, 4 runs (97 to 102 atoms): 792 to 1,245 s each on 16 vCPUs (AMD EPYC, Intel Xeon)."]}